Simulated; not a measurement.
{"formula": "ZrMoSi", "space_group": "Pnma", "property": "Bader charges", "method": {"name": "r²SCAN, with Bader's analysis of the density", "program": "our DFT code", "known_error": "In our tests on over 100 crystals, our DFT code's and VASP's mean charges of an element differed by 0.01 e in the median, and by about 0.3 e at most, in perchlorates, where our DFT code's match a calculation with all the electrons."}, "notes": ["A Bader charge is not an oxidation state: in a salt it's usually smaller, and in an alloy it also counts how the atoms share the space.", "Our own script averages the atoms' charges, and gives any maximum of the density on a bond between two like atoms of a non-metal or metalloid to those atoms.", "Electrons between the atoms, as in an electride, count as an atom's unless the density has a maximum there."], "values": {"mean_charges_e": {"Zr": 1.44, "Mo": -0.16, "Si": -1.28}, "mean_basin_volumes_Å3": {"Zr": 14.2, "Mo": 17.9, "Si": 18.5}}, "structure": {"cell": {"a": 6.979, "b": 3.526, "c": 8.219}, "sites": [["Zr", "4c", 0.0432, 0.25, 0.1679], ["Mo", "4c", 0.131, 0.25, 0.561], ["Si", "4c", 0.2569, 0.25, 0.8631]], "relaxed_in": "r²SCAN", "starting_structure": "a calculated one from the Materials Project"}, "ground_state": {"method": "r²SCAN", "program": "our DFT code", "energy_above_hull_meV_per_atom": 0, "magnetic_order": "none"}, "run_times": {"this_property": ["Our DFT code, r²SCAN single point with Bader charges (12 atoms, 432 k-points): 22 s on 4 vCPUs (AMD EPYC)."]}}